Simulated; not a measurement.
{"formula": "LaI3", "space_group": "Cmcm", "property": "Bader charges", "method": {"name": "r²SCAN+rVV10, with Bader's analysis of the density", "program": "our DFT code", "known_error": "In our tests on over 100 crystals, our DFT code's and VASP's mean charges of an element differed by 0.01 e in the median, and by about 0.3 e at most, in perchlorates, where our DFT code's match a calculation with all the electrons."}, "notes": ["A Bader charge is not an oxidation state: in a salt it's usually smaller, and in an alloy it also counts how the atoms share the space.", "Our own script averages the atoms' charges, and gives any maximum of the density on a bond between two like atoms of a non-metal or metalloid to those atoms.", "The values leave out spin–orbit coupling.", "The remaining notes are on the crystal's structure and ground state.", "The gap of a halide in r²SCAN+rVV10 is typically 25 to 35% too narrow, by our tests.", "With spin–orbit coupling a gap in r²SCAN+rVV10 is usually too narrow, so it needn't be nearer the real one than the gap without."], "values": {"mean_charges_e": {"La": 1.87, "I": -0.62}, "mean_basin_volumes_Å3": {"La": 22.6, "I": 44.5}}, "structure": {"cell": {"a": 4.43, "b": 14.004, "c": 10.072}, "sites": [["La", "4c", 0, 0.243, 0.25], ["I", "4c", 0, 0.5789, 0.25], ["I", "8f", 0, 0.144, 0.5645]], "relaxed_in": "r²SCAN+rVV10", "starting_structure": "a calculated one from the Materials Project"}, "ground_state": {"method": "r²SCAN+rVV10", "program": "our DFT code", "energy_above_hull_meV_per_atom": 0, "magnetic_order": "none"}, "run_times": {"this_property": ["Our DFT code, r²SCAN+rVV10 single point with Bader charges (8 atoms, 144 k-points): 24 s on 4 vCPUs (AMD EPYC)."]}}